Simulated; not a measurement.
{"title": "Selective deposition: MoO₂Cl₂ [dichlorodioxomolybdenum] on a layer of the inhibitor Hacac [acetylacetone (enol)] on wurtzite CoO(0001) with 5.7 bridging OH per nm² (a model of cobalt's native oxide)", "layer": {"each_molecule_binds_by": "Hacac + OH* → C₅H₇O₂* + H₂O", "molecules_in_the_full_cell": 4, "molecules_per_nm2": 2.8, "note": "The layer is taken as given here, whether or not it would form and last at a process's temperature."}, "notation": "A star marks what is bound to the surface, and an inhibitor's group is written as its formula in square brackets.", "series": [{"series": "Selective deposition: MoO₂Cl₂ [dichlorodioxomolybdenum] on a layer of Hacac [acetylacetone (enol)] on each surface", "what_changes": "the surface"}, {"series": "Selective deposition: each precursor on a layer of Hacac [acetylacetone (enol)] on wurtzite CoO(0001) with 5.7 bridging OH per nm² (a model of cobalt's native oxide)", "what_changes": "the precursor"}, {"series": "Selective deposition: MoO₂Cl₂ [dichlorodioxomolybdenum] on a layer of each inhibitor on wurtzite CoO(0001) with 5.7 bridging OH per nm² (a model of cobalt's native oxide)", "what_changes": "the inhibitor"}], "method": {"slab": "The slab was cut from the bulk crystal, with 3 bilayers, an OH across each pair of top Co, and H on half of its back's O, so that every Co is Co(II) with four bonds. The whole slab was relaxed, and its lowest bilayer then held. An anneal with a learned potential moved half of the OH to other pairs, which r²SCAN+rVV10 found lower. Its moments are opposed, in the lowest collinear order that a search found, and its lattice is kept hexagonal. Learned potentials proposed the layer's packing. For this record DFT relaxed all but the 40 held atoms of the slab's 168 (Co₄₈C₂₀H₄₀O₆₀), in a periodic cell of 12.74 by 12.74 Å at 120° (1.40 nm²) that is 27.5 Å high. Those atoms and that height are the full layer's.", "dft": "Plane-wave PAW DFT, with a cutoff of 540 eV (around which the plane waves fade out), the Γ point alone, Gaussian smearing of 0.01 eV and a dipole correction. Each gas is one molecule in a box, at the same cutoff. Structures were converged on r²SCAN+rVV10's own forces, to 0.05 eV/Å, or at worst 0.1, unless a doubt says otherwise, by our optimiser, in which a learned potential only chooses the next point. Each energy is then a single point with a search for lower electronic states, magnetic ones included. That search keeps the slab's magnetic order. The values in HSE06-D3(BJ), optB88-vdW and rev-vdW-DF2 are such single points on r²SCAN+rVV10's structures, and not those methods' own minima or saddles.", "search": "The structures were proposed by the potential PET-MAD (PET-MAD-S 1.6, learned from r²SCAN without spin), with D3(BJ) added. For binding, the whole precursor was dropped on the layer from up to 32 starts, and the lowest were briefly annealed with the layer. A reaction's own start counts as bound too, unless the potential's way in to it has a hump that would hinder it. A lower start behind such a hump is noted, or listed as a reaction if it binds by over 1.8 eV. Each search's energies count from the lowest, in DFT, of a few forms of the layer alone, among them any lower one that it had itself made. These reactions were searched, unless a note says otherwise: the sort that is fastest on the clean face and up to two others, at the roomiest places that the layer leaves, and the likeliest of a few sorts of attack on the inhibitor. For each, the precursor was lowered into the layer from up to 32 starts, held with its bonds half made, and annealed. The lowest structures were climbed to saddles, or scanned along those bonds. Where the top was low, the precursor was also drawn back out by stages, to look for a higher point on its way in. DFT then converged the best path's top and its products, but didn't follow the path between them. A saddle has a negative curvature in DFT along the reacting bonds, and may have soft unstable motions besides. Where none was reached, the top is a structure that springs held, without the springs' energy, which can lie above or below the true saddle. Where the way in has a top too, the values are for the one whose free energy at 500 K is estimated to be higher, and each rate takes whichever is higher by its own method and temperature. A second learned potential also annealed some of the best structures, and its structure is used where DFT found that clearly lower. A lower pose or path, or another reaction altogether, may exist.", "warnings": "The optimiser's points go through the program's interface for dynamics, which can warn of a trajectory's energy whenever the search jumps to an unrelated structure. A real change of electronic state at a given structure shows against its single point, and is then listed as a doubt.", "states": "All of these are r²SCAN+rVV10's, unless a key names another method. An atom's number is its place in the cell, and a bonded neighbour is any atom within about 1.3 times the sum of the covalent radii, which at a saddle can be a mere contact. Energies count from the surface before the step, with any arriving gas far away. Atoms' moments are Hirshfeld's. A slab's gap and edges are those of the whole thin slab at its k-points, surface states and underside included, so they aren't the material's own. The dipole is the whole cell's, and is positive where its positive end is on top. The room above a site is the mean distance to the inhibitors' nearest heavy atom from points 1.5, 3 and 4.5 Å above it, each counted up to 6 Å. Positions are those of the precursor and the atoms that hold it, with the vacuum along +z.", "rates": "Rates are by transition-state theory, from each named method's energies on r²SCAN+rVV10's structures, with a value for each temperature. The spread is the range of the methods' logarithms. rev-vdW-DF2 and optB88-vdW are close kin, so their agreement shows little. Gases are ideal, with their translation, rigid rotation, symmetry number and spin. Vibrations from the clean face are r²SCAN+rVV10's harmonic ones for the same sort of state without the inhibitor, so they leave out any entropy that crowding takes. Estimated vibrations come from a rule of ours, which turns a gas's rigid motions into soft vibrations and is fitted to calculated ones, so their prefactors are only typical ones. On 919 calculated states, most of them outside that fit, it misses the free energy's thermal part by 12% on average (about 13-fold in a rate at 280 °C), and by far more with bulky ligands, so it's shifted to match a like calculated state where there is one. Every site is taken to cover 0.2 nm², to match the calculated one, to ignore its neighbours and to trap each molecule that strikes it while it's empty. Desorption follows from that by detailed balance. “At once” marks a constant over kT/h, about 10¹³ s⁻¹, where this theory fails and no spread is given. A reaction's rate is how fast an unreacted site is converted for good, if that were its only reaction. A product can fall back until its by-product leaves, or until a further step uses it up, which is assumed to take a second. Only the time that a site spends unreacted is counted, so a rate can exceed that step's. The rate includes the wait for a molecule, so it can't exceed the collisions, and methods that all reach that limit may still differ on the barrier. Tunnelling, other conformers and a weakly bound molecule's free gliding are left out, so the spread isn't the whole error. These are single steps on an ideal face, and not rates of growth. An unbonded top on the way in has a loose molecule's estimate, plus 0.14 eV at 500 K, which is the mean excess of six such tops' own vibrations on oxides."}, "known_errors": ["A second check judged r²SCAN+rVV10's mean errors by pass marks that we fixed beforehand. Its measurements are mostly of small molecules, and its desorptions mostly of weakly bound ones, near 200 K. The 55 free-energy barriers to desorption from metals were 22% off, mostly too high, which passes, but is no better than guessing one value for all (rev-vdW-DF2 was 30% off, mostly too low, and misses). Without Au and Ag r²SCAN+rVV10's error is 32%, which would miss. The 31 on bare oxides and graphite were 18% off, which passes (rev-vdW-DF2 was 29% off, and misses). The 20 prefactors of desorption were 1.5 decades off, mostly too high, which only just passes, but is no better than guessing one value for all. The 16 free-energy barriers to a first reaction on metals were 26% off, mostly too low, which misses (rev-vdW-DF2 was 26% off, mostly too low, and misses). The 14 free-energy barriers to a layer's decomposition on metals were 51% off, mostly too high, which misses, and is no better than guessing one value for all (rev-vdW-DF2 was 50% off, and misses). The worst was four times too high, in a perfect layer that left its fragments no free site, and 3 more layers gave no value. The 10 chances that a precursor reacts at a collision were 4.2 decades off, too high in 8, which misses, and is no better than guessing one value for all (rev-vdW-DF2 was 4.0 decades off, too high in 8, and misses). About half of those references are our estimates from the dose that saturates a face, whereas the calculation is for its best site. The 12 chances that H₂ or CH₄ reacts at a collision with a metal were 1.6 decades off, too high in 12, which passes (rev-vdW-DF2 was 1.0 decades off, too high in 10, and passes). The 43 full layers' densities were 27% off, which misses. On metals the outcome was right for 42 of 43 molecules that react on heating, and 18 of 27 that leave whole, which misses. Another 5 of its slowest cases hadn't ended. No rate was checked for a precursor of Mo, Ru or Hf, on a native oxide, or for any precursor on a layer.", "The layer is one packing in a small periodic cell, on an ideal slab, and a missing molecule repeats in every cell. A real layer has a range of gaps, and boundaries and dirt, and can spread aside to make room. A co-reactant can also change it, as by hydrolysing a silane's remaining ligands. So these numbers don't say whether a real film grows. No barrier in a layer has been checked against a measurement.", "Forty cases on layers were searched again, from another seed and with twice the effort. In r²SCAN+rVV10, 76 bound states moved by 0.06 eV on average (5% of the binding), and three were lower by 0.2 to 0.9 eV. 126 reactions' tops moved by 0.15 eV (13% of their mean distance from the gas's level): 12 were lower by 0.2 to 1.3 eV, and 14 higher by 0.2 to 1.0. Both searches share their potentials and their rules for sites, and can miss the same path.", "Outside the rates, energies are electronic ones, extrapolated to no smearing, with no zero-point, thermal or entropy terms and no spin–orbit coupling. They hold for this slab and coverage, and the slab's size wasn't varied for this case.", "These are calculated steps on ideal slabs, and no forecast of whether or where a film grows, even where the methods agree. A rule that we built on such steps called 22 of 50 published cases of selective deposition rightly (44%), where always saying “no selectivity” gets 25.", "On the cobalt oxide, rev-vdW-DF2 and optB88-vdW nearly close the slab's gap (to 0.1 and 0.2 eV, against 0.9 in r²SCAN+rVV10 and 2.6 in HSE06-D3(BJ)), so their values there deserve less trust. For two layers' loss by heat they put the products 0.4 to 1.1 eV (18 to 36%) below r²SCAN+rVV10's, where HSE06-D3(BJ) put them 0.3 eV above."], "doubts": ["A real native oxide is disordered, has the metal beneath it, and is closer to Co(OH)₂ and rock-salt CoO, whose Co has six bonds. Wurtzite stands in for those because a rock-salt slab had several orbital states within about 0.1 eV, between which repeated runs differed. No Hubbard U is applied to Co."], "on_the_full_layer": {"the_layer_alone": {"room_above_the_roomiest_site_Å": 2.9, "moments_muB": {"cell": 0.0, "Co88": 2.6, "Co93": 2.59, "Co96": -2.59, "Co85": -2.59}, "gap_eV": {"r²SCAN+rVV10": 0.95, "HSE06-D3(BJ)": 2.35}, "band_edges_from_the_vacuum_eV": {"r²SCAN+rVV10": {"highest_filled": -2.84, "lowest_empty": -1.88}, "HSE06-D3(BJ)": {"highest_filled": -3.72, "lowest_empty": -1.37}}, "dipole_e_Å": 0.36}, "binding": {"doubts": ["Some of these results are doubtful; see the notes after them."], "value": {"quantity": "adsorption energy of the whole precursor, which is negative where it binds", "eV": {"r²SCAN+rVV10": -2.55, "HSE06-D3(BJ)": -2.46, "optB88-vdW": -2.54, "rev-vdW-DF2": -2.3}, "agreement": "The slab's 4 methods with dispersion agree on the sign, and span 0.25 eV, or 10% of r²SCAN+rVV10's value."}, "held_by": "bonding of its Mo to the face's O, bonding of its O to the face's Co, hydrogen bonding of its Cl to the face's H and hydrogen bonding of its O to the face's H", "shortest_distances_Å": {"its O to the face's Co": 1.97, "its Mo to the face's O": 1.8}, "height_of_its_Mo_above_the_undisturbed_layer's_highest_heavy_atom_Å": -1.7, "bader_charge_of_the_bound_molecule_e": -0.65, "changes_among_the_surface's_own_bonds": "Co86–O107 and O105–H108 formed, and Co82–O107, Co86–O105, Co87–O107 and O107–H108 parted", "notes_on_the_results": {"doubts": ["A proton of the surface has already moved in the bound state, from which no path was searched, so a barrier from it is an upper limit, and a rate that waits on it a lower one."]}}, "reactions": [{"sort": "scission of its Mo–Cl bond", "equation": "MoO₂Cl₂ → MoO₂Cl* + Cl*"}, {"sort": "exchange of its Cl with the face's O–H", "equation": "O–H* + MoO₂Cl₂ → O–MoO₂Cl* + HCl"}, {"sort": "an attack at the O that anchors the inhibitor, with a ligand going to the face's Co", "equation": "[C₅H₇O₂]* + MoO₂Cl₂ → Cl* + [C₅H₇O₂]MoO₂Cl*", "outcome": "Its products didn't keep their bonds as DFT relaxed them."}], "rates": {"celsius": [250, 400, 550], "gas_pressure_Pa": 10, "log10_collisions_with_a_site_per_second": [4.2, 4.2, 4.1], "the_whole_molecule": {"vibrations": "estimated", "entropy_of_adsorption_J_per_mol_K_at_400_C_and_1_bar": -187, "desorption": {"log10_prefactor_per_second_at_400_C": 17.7, "arrhenius_activation_energy_eV_at_400_C": {"r²SCAN+rVV10": 2.47, "rev-vdW-DF2": 2.23, "optB88-vdW": 2.46, "HSE06-D3(BJ)": 2.38}, "log10_rate_constant_per_second": {"r²SCAN+rVV10": [-6.1, -0.8, 2.6], "rev-vdW-DF2": [-3.7, 1.1, 4.1], "optB88-vdW": [-6.0, -0.7, 2.6], "HSE06-D3(BJ)": [-5.2, -0.1, 3.1], "spread": [2.4, 1.9, 1.5]}}, "log10_share_of_sites_taken_if_it_did_not_react": {"r²SCAN+rVV10": [0.0, 0.0, 0.0], "rev-vdW-DF2": [0.0, 0.0, -0.3], "optB88-vdW": [0.0, 0.0, 0.0], "HSE06-D3(BJ)": [0.0, 0.0, 0.0], "spread": [0.0, 0.0, 0.3]}}, "reactions": [{"equation": "MoO₂Cl₂ → MoO₂Cl* + Cl*"}, {"equation": "O–H* + MoO₂Cl₂ → O–MoO₂Cl* + HCl"}]}}, "run_times": ["annealing of the layer with the learned potential PET-MAD and D3(BJ), 2 runs (156 to 168 atoms): 388 to 587 s each on 16 vCPUs (AMD EPYC, Intel Xeon).", "search for the precursor's poses on the layer with the learned potential PET-MAD and D3(BJ), 2 runs (161 to 173 atoms): 802 to 857 s each on 16 vCPUs (AMD EPYC).", "search for the precursor's reaction in the layer with the learned potential PET-MAD and D3(BJ), 6 runs (161 to 173 atoms): 1,685 to 3,839 s each on 16 vCPUs (AMD EPYC).", "r²SCAN+rVV10 relaxation of a molecule in the DFT code, with the learned potential PET-MAD choosing the steps, 2 runs (2 to 5 atoms): 15 to 22 s each on 8 vCPUs (AMD EPYC).", "r²SCAN+rVV10 single point of a molecule in the DFT code, with a search for lower electronic states, 2 runs (2 to 5 atoms): 16 to 33 s each on 8 vCPUs (AMD EPYC).", "r²SCAN+rVV10 relaxation, with the learned potential PET-MAD, given Zn for Co, choosing the steps, 17 runs (156 to 173 atoms): 533 to 2,300 s each on 16 vCPUs (AMD EPYC, Intel Xeon).", "anneals by molecular dynamics, and relaxations with a learned potential, and not DFT, 8 runs (161 to 173 atoms): 62 to 206 s each on one shared H100.", "r²SCAN+rVV10 single point, with a search for lower electronic states, 19 runs (156 to 173 atoms): 360 to 2,439 s each on 16 vCPUs (AMD EPYC, Intel Xeon).", "r²SCAN+rVV10 relaxation, with the learned potential PET-MAD, given Zn for Co, choosing the steps, 2 runs (156 to 168 atoms): 32 to 33 s each on one H200.", "r²SCAN+rVV10 held relaxation, with the learned potential PET-MAD, given Zn for Co, choosing the steps, 4 runs (173 atoms): 877 to 1,631 s each on 16 vCPUs (AMD EPYC, Intel Xeon).", "rev-vdW-DF2 single point, with a search for lower electronic states, 2 runs (156 to 168 atoms): 248 to 295 s each on 16 vCPUs (AMD EPYC, Intel Xeon).", "optB88-vdW single point, with a search for lower electronic states, 2 runs (156 to 168 atoms): 228 to 285 s each on 16 vCPUs (AMD EPYC, Intel Xeon).", "HSE06-D3(BJ) single point, with a search for lower electronic states, 2 runs (156 to 168 atoms): 47 to 60 s each on one H200.", "rev-vdW-DF2 single point of a molecule in the DFT code, with a search for lower electronic states, 2 runs (2 to 5 atoms): 15 to 16 s each on 8 vCPUs (AMD EPYC).", "optB88-vdW single point of a molecule in the DFT code, with a search for lower electronic states, 2 runs (2 to 5 atoms): 11 to 15 s each on 8 vCPUs (AMD EPYC).", "HSE06-D3(BJ) single point of a molecule in the DFT code, with a search for lower electronic states, 2 runs (2 to 5 atoms): 14 to 23 s each on 8 vCPUs (AMD EPYC).", "rev-vdW-DF2 single points on 7 structures in the DFT code, with a search for lower electronic states (173 atoms): 2,165 s on 16 vCPUs (Intel Xeon).", "optB88-vdW single points on 7 structures in the DFT code, with a search for lower electronic states (173 atoms): 2,532 s on 16 vCPUs (AMD EPYC).", "HSE06-D3(BJ) single points on 7 structures in the DFT code, with a search for lower electronic states (173 atoms): 35,226 s on 16 vCPUs (Intel Xeon).", "r²SCAN+rVV10 search for a saddle in the DFT code, with the learned potential PET-MAD, given Zn for Co, choosing the steps, 4 runs (161 atoms): 830 to 5,043 s each on 16 vCPUs (AMD EPYC, Intel Xeon).", "rev-vdW-DF2 single points on 9 structures in the DFT code, with a search for lower electronic states (161 atoms): 3,296 s on 16 vCPUs (Intel Xeon).", "optB88-vdW single points on 9 structures in the DFT code, with a search for lower electronic states (161 atoms): 5,420 s on 16 vCPUs (Intel Xeon).", "HSE06-D3(BJ) single points on 9 structures in the DFT code, with a search for lower electronic states (161 atoms): 32,727 s on 16 vCPUs (Intel Xeon)."]}